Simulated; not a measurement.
{"material": "amorphous As₃₀Si₁₄Ge₅Se₅₁", "family": "selector and phase-change alloys", "design": {"base": "Se", "second": "Si", "second_percent": 14, "third": "As", "third_percent": 30, "fourth": "Ge", "fourth_percent": 5}, "nominal_atomic_percent": {"As": 30.0, "Ge": 5.0, "Se": 51.0, "Si": 14.0}, "method": "One cell of this glass, which learned potentials quenched from the melt and DFT then relaxed. One cell's values scatter about the glass's. The melts were cooled under a load, which was chosen to bring six trial glasses near their measured densities. So fast a quench leaves more disorder than a real glass has, and the composition may really crystallise or unmix. VASP then calculated the cells in r²SCAN+rVV10 at one k-point, without spin. A cell counts as relaxed if no force is over 0.15 eV/Å. A learned potential proposes how the ions follow a strain or a field, and directions in which it slides are pinned. That can leave one cell's modulus a fifth too high. The moduli are Voigt's averages, an upper bound. Neighbours are counted within 0.4 Å of the sum of their covalent radii but not across four-membered rings, and their means are over the atoms. The mean bond length averages each kind of bond's median. The formation energy is from the elements' crystals and molecules, whose runs had their own cutoff and k-meshes, with no correction. The electrons' responses are plain r²SCAN's. The spectrum is of independent electrons on a finer mesh, with the empty bands raised by HSE06's shift. Tauc's line is fitted where α is 100,000 to 400,000 per cm. The index is at 1550 nm, from that spectrum alone. The index leaves out the defects' absorption, below the Tauc gap or under 0.25 eV in r²SCAN. A nearly gapless cell's index can be a fifth from the others'.", "check_against_measurements": {"summary": "Against measurements on chalcogenide films and glasses, this method's mean error, and its root-mean-square error in a change, were: density 3% low and 4% (32 cases, and 1 with no value); Young's modulus 14% low and 20% (32 cases); index 7% high and 11% (18 cases); dielectric constant κ 4% high and 24% (8 cases, and 2 with no value); Tauc gap 22% low and 29% (27 cases). Over amorphous materials of all sorts, they were 1% high and 2% for 50 bond lengths, and 1% high and 13% for 53 coordination numbers. Between like materials the Tauc gap did no better than predicting no change. There were too few cases to judge dielectric constant κ. No formation energy or thermal conductivity was compared.", "properties": {"density": {"bar": "met", "least_change_taken_as_resolved": "10%"}, "Young's modulus": {"bar": "missed, with an error in a change of 20%, against a bar of 13% and 44% for predicting no change", "least_change_taken_as_resolved": "22%"}, "refractive index": {"bar": "missed, with an error in a change of 11%, against a bar of 3.5% and 22% for predicting no change", "least_change_taken_as_resolved": "13%"}, "mean bond length": {"bar": "missed, with an error in a change of 2.7% among films, against a bar of 2% and 22% for predicting no change", "least_change_taken_as_resolved": "4%"}, "mean coordination number": {"bar": "missed, with an error in a change of 13% (15% among films), against a bar of 10% and 69% for predicting no change", "least_change_taken_as_resolved": "17%"}}, "failed": {"Tauc gap, between like materials": "an error in a change of 29%, against a bar of 9% and 24% for predicting no change"}}, "atoms_in_the_cell": {"As": 30, "Ge": 5, "Se": 51, "Si": 14}, "density_g_per_cm3": 3.996, "youngs_modulus_gpa": 17.765, "mean_coordination": 2.68, "mean_bond_length_angstrom": 2.384, "formation_energy_ev_per_atom": -0.169, "static_dielectric_constant": 8.414, "refractive_index": 2.668, "tauc_gap_ev": 1.501, "bulk_modulus_gpa": 12.482, "shear_modulus_gpa": 7.034, "electronic_dielectric_constant": 6.724, "hse06_gap_between_levels_at_gamma_ev": 0.909, "failures": [], "structure_from_the_learned_potential": {"cubic_cell_side_angstrom": 14.202, "positions_angstrom": {"As": [[13.285, 1.314, 11.603], [5.635, 2.191, 0.816], [2.124, 2.676, 0.383], [6.395, 3.836, 11.863], [4.333, 1.056, 7.12], [4.038, 3.42, 6.45], [12.361, 5.972, 8.619], [5.093, 13.449, 3.293], [6.537, 3.601, 6.366], [10.163, 13.938, 10.779], [5.132, 1.359, 9.495], [3.419, 3.94, 8.811], [12.82, 3.985, 7.212], [4.983, 1.923, 12.604], [12.209, 0.391, 9.569], [3.294, 13.532, 14.056], [3.738, 0.905, 1.679], [6.791, 1.134, 6.639], [11.516, 2.771, 9.179], [8.065, 10.912, 8.23], [7.47, 0.58, 0.263], [14.026, 6.477, 12.339], [10.625, 6.309, 11.735], [1.195, 0.601, 13.654], [10.254, 5.828, 14.165], [9.432, 0.658, 4.777], [4.772, 5.43, 12.975], [8.311, 4.186, 0.352], [13.288, 3.588, 10.676], [9.88, 1.763, 12.136]], "Ge": [[13.541, 4.783, 1.182], [5.915, 9.222, 1.313], [6.718, 12.803, 1.572], [7.23, 5.831, 1.926], [1.457, 7.67, 5.46]], "Se": [[11.403, 9.295, 8.745], [0.517, 5.442, 5.415], [5.925, 11.157, 14.199], [9.458, 11.248, 13.167], [3.823, 12.918, 9.967], [9.406, 3.178, 10.359], [7.267, 0.522, 8.95], [5.828, 3.903, 9.481], [9.838, 2.933, 5.624], [0.515, 8.289, 3.381], [3.783, 8.002, 5.511], [3.692, 8.411, 1.442], [8.841, 7.811, 11.084], [10.217, 13.697, 6.749], [0.523, 8.78, 7.348], [10.016, 5.836, 8.064], [12.957, 11.406, 5.617], [6.544, 2.753, 4.056], [0.232, 11.928, 9.134], [7.872, 8.604, 7.566], [3.542, 11.656, 3.152], [7.366, 7.597, 0.325], [11.99, 5.447, 2.859], [3.551, 9.653, 9.075], [6.049, 11.594, 7.059], [5.003, 7.332, 11.508], [13.192, 11.945, 12.603], [0.724, 6.526, 0.395], [14.014, 0.428, 6.376], [11.027, 13.98, 0.443], [2.491, 11.998, 6.436], [8.62, 5.982, 3.877], [0.486, 2.943, 2.116], [11.933, 4.11, 13.72], [1.462, 1.001, 11.281], [11.851, 10.52, 1.758], [6.446, 9.095, 3.621], [11.573, 7.841, 5.282], [2.909, 6.246, 8.547], [1.314, 8.156, 11.412], [8.666, 11.899, 2.698], [12.171, 7.982, 12.57], [1.229, 10.358, 0.457], [0.368, 3.149, 8.635], [0.159, 13.221, 2.101], [2.718, 4.661, 11.9], [11.576, 0.331, 3.632], [9.483, 2.836, 1.966], [6.444, 0.013, 12.351], [5.071, 5.509, 2.973], [6.99, 10.876, 10.435]], "Si": [[8.621, 3.714, 3.886], [2.136, 12.217, 1.439], [10.187, 11.915, 1.021], [12.586, 7.94, 7.31], [13.239, 6.733, 4.18], [0.314, 12.47, 6.881], [2.424, 11.61, 8.679], [2.929, 6.664, 10.806], [4.627, 7.702, 3.394], [12.176, 13.55, 5.56], [9.559, 7.894, 8.918], [13.54, 11.613, 0.666], [5.201, 11.264, 9.152], [11.066, 12.814, 12.664]]}}, "structure_relaxed_by_dft": {"cubic_cell_side_angstrom": 14.296, "positions_angstrom": {"As": [[13.344, 1.152, 11.737], [5.789, 2.09, 0.863], [2.478, 2.947, 0.177], [6.171, 3.932, 12.132], [4.444, 1.076, 7.289], [4.133, 3.408, 6.52], [12.453, 5.908, 8.711], [5.151, 13.429, 3.259], [6.628, 3.624, 6.372], [10.14, 13.966, 10.983], [5.294, 1.401, 9.646], [3.441, 4.051, 8.843], [12.873, 3.839, 7.406], [4.974, 1.845, 12.82], [12.148, 0.348, 9.688], [3.314, 13.736, 14.285], [3.858, 0.911, 1.898], [6.88, 1.146, 6.667], [11.446, 2.758, 9.322], [8.158, 10.976, 8.36], [7.593, 0.456, 0.214], [14.007, 6.618, 12.269], [10.615, 6.339, 11.805], [1.347, 0.898, 13.798], [10.285, 5.911, 14.274], [9.536, 0.694, 4.784], [4.346, 5.419, 13.138], [8.36, 4.215, 0.34], [13.249, 3.471, 10.877], [10.235, 1.748, 12.357]], "Ge": [[13.748, 4.979, 1.085], [5.92, 9.244, 1.208], [6.752, 12.781, 1.508], [7.245, 5.854, 1.916], [1.489, 7.749, 5.433]], "Se": [[11.549, 9.254, 8.774], [0.637, 5.516, 5.472], [5.925, 11.18, 14.194], [9.51, 11.222, 13.295], [3.855, 12.953, 10.102], [9.383, 3.161, 10.767], [7.433, 0.663, 8.98], [5.792, 3.937, 9.688], [9.893, 2.982, 5.623], [0.506, 8.342, 3.357], [3.787, 8.249, 5.439], [3.701, 8.41, 1.377], [8.85, 7.85, 11.07], [10.283, 13.858, 6.784], [0.53, 8.842, 7.335], [10.099, 5.833, 8.129], [13.035, 11.536, 5.708], [6.608, 2.833, 4.065], [0.241, 11.999, 9.216], [8.003, 8.697, 7.578], [3.493, 11.697, 3.159], [7.32, 7.549, 0.236], [12.2, 5.441, 2.843], [3.552, 9.719, 9.062], [6.153, 11.7, 7.202], [4.786, 7.391, 11.761], [13.25, 11.967, 12.695], [0.653, 6.819, 0.195], [14.078, 0.468, 6.541], [11.104, 13.929, 0.513], [2.492, 12.16, 6.524], [8.711, 6.042, 3.82], [0.925, 3.332, 1.935], [12.003, 4.235, 13.85], [1.444, 0.84, 11.377], [11.955, 10.482, 1.77], [6.485, 9.178, 3.513], [11.709, 7.746, 5.334], [3.185, 6.387, 8.48], [1.123, 8.264, 11.152], [8.681, 11.842, 2.695], [12.128, 8.093, 12.513], [1.272, 10.448, 0.404], [0.372, 3.205, 8.869], [0.098, 13.251, 2.073], [2.435, 4.793, 11.782], [11.696, 0.347, 3.691], [9.564, 2.863, 1.938], [6.557, 0.06, 12.35], [5.116, 5.573, 3.062], [7.007, 10.859, 10.531]], "Si": [[8.704, 3.771, 3.846], [2.116, 12.321, 1.448], [10.259, 11.858, 1.066], [12.737, 7.872, 7.351], [13.419, 6.716, 4.2], [0.309, 12.591, 6.978], [2.443, 11.713, 8.767], [2.83, 6.804, 10.729], [4.646, 7.788, 3.354], [12.277, 13.688, 5.645], [9.665, 7.917, 8.933], [13.625, 11.622, 0.657], [5.219, 11.305, 9.256], [11.114, 12.797, 12.802]]}}, "run_times": ["melt and quench on a learned NEP in LAMMPS, and an anneal on PET-MAD-S 1.6, 6 runs (100 atoms): 694 to 1,333 s each on 4 vCPUs (AMD EPYC, Intel Xeon).", "r²SCAN+rVV10 relaxation in VASP, 6 runs (100 atoms): 571 to 1,698 s each on 16 vCPUs (AMD EPYC).", "r²SCAN response to a field in VASP, 4 runs (100 atoms): 1,388 to 2,291 s each on 16 vCPUs (AMD EPYC, Intel Xeon).", "r²SCAN+rVV10 force constants in VASP, 4 runs (100 atoms): 496 to 1,439 s each on 16 vCPUs (AMD EPYC, Intel Xeon).", "r²SCAN+rVV10 elastic constants in VASP, 5 runs (100 atoms): 811 to 2,071 s each on 16 vCPUs (AMD EPYC, Intel Xeon).", "HSE06 levels in VASP, 4 runs (100 atoms): 172 to 275 s each on 16 vCPUs (AMD EPYC, Intel Xeon).", "r²SCAN optical spectrum in VASP, 4 runs (100 atoms): 398 to 1,081 s each on 16 vCPUs (AMD EPYC).", "r²SCAN+rVV10 elastic constants in VASP, with no result: 959 s on 16 vCPUs (AMD EPYC)."]}